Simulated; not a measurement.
{"formula": "Ti2Co3Ga2", "space_group": "R-3m", "property": "altermagnetism and spin splitting", "method": {"name": "r²SCAN", "program": "dft", "known_error": "Its classing of a given order agreed with a second analysis for all 137 antiferromagnets in our tests, so it is as sure as the calculated order and structure."}, "notes": ["The remaining notes are on the crystal's structure and ground state.", "r²SCAN puts the magnetic metals Cr, Fe and Co too low in energy beside many of their compounds, so one that has been made can seem unstable, most of all where that element is among its competing phases.", "r²SCAN can give a metal moments that are too large, or that the real one lacks, and can choose the wrong order."], "values": {"is_altermagnet": false, "largest_spin_moment_within_a_sphere_μB": 0.98}, "structure": {"cell": {"a": 4.135, "c": 19.005}, "sites": [["Ti", "6c", 0, 0, 0.3843], ["Co", "3a", 0, 0, 0], ["Co", "6c", 0, 0, 0.2568], ["Ga", "6c", 0, 0, 0.1295]], "relaxed_in": "r²SCAN", "starting_structure": "a calculated one from the Alexandria database"}, "ground_state": {"method": "r²SCAN", "program": "dft", "energy_above_hull_meV_per_atom": 161, "magnetic_order": "antiferromagnetic"}, "notes_on_the_results": {"notes": ["In the calculated order, spins are parallel out to 4.14 Å, and opposed in all of the Co1–Co1 pairs at 6.77 Å and in none at 7.16 Å. That leaves out the Co atoms with smaller moments. An element's sites are numbered as they come in the structure. The real crystal's pattern can be another.", "It isn't an altermagnet, since a translation takes one spin's atoms to the other's, which makes the two spins' bands the same at every k-point. None of the orders that were searched is one."]}}